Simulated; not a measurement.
{"formula": "Ba2IrNSe", "space_group": "P4/mmm", "property": "Bader charges", "method": {"name": "r²SCAN+rVV10, with Bader's analysis of the density", "program": "our DFT code", "known_error": "In our tests on over 100 crystals, our DFT code's and VASP's mean charges of an element differed by 0.01 e in the median, and by about 0.3 e at most, in perchlorates, where our DFT code's match a calculation with all the electrons."}, "notes": ["A Bader charge is not an oxidation state: in a salt it's usually smaller, and in an alloy it also counts how the atoms share the space.", "Our own script averages the atoms' charges, and gives any maximum of the density on a bond between two like atoms of a non-metal or metalloid to those atoms.", "Electrons between the atoms, as in an electride, count as an atom's unless the density has a maximum there.", "The values leave out spin–orbit coupling."], "structure": {"cell": {"a": 5.748, "c": 3.763}, "sites": [["Ba", "2e", 0, 0.5, 0.5], ["Ir", "1a", 0, 0, 0], ["N", "1b", 0, 0, 0.5], ["Se", "1c", 0.5, 0.5, 0]], "relaxed_in": "r²SCAN+rVV10", "starting_structure": "a calculated one from the Alexandria database"}, "values": {"mean_charges_e": {"Ba": 1.39, "Ir": -0.13, "N": -1.28, "Se": -1.37}, "mean_basin_volumes_Å3": {"Ba": 25.3, "Ir": 26.4, "N": 12.4, "Se": 35.0}}, "ground_state": {"method": "r²SCAN+rVV10", "program": "our DFT code", "energy_above_hull_meV_per_atom": 88, "magnetic_order": "none"}, "run_times": {"this_property": ["Our DFT code, r²SCAN+rVV10 single point with Bader charges (5 atoms, 648 k-points): 11 s on 4 vCPUs (AMD EPYC)."]}}